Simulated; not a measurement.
{"formula": "Ca3Au2In3", "space_group": "P-62m", "property": "orbital make-up of the electronic states", "method": {"name": "r²SCAN, with Löwdin's projections of the states", "program": "our DFT code", "known_error": "In our tests on 61 crystals, our DFT code and VASP agreed within 0.05 eV on a centre and 1 point on a share nine times in ten, but another choice of orbitals often changes a share by 10 to 60% of itself, and typically moves a centre by 0.1 eV, or by 0.3 for an early metal's d and 0.7 for a metal's p."}, "notes": ["Our DFT code projects the states on free atoms' orbitals, made orthogonal by Löwdin's method, and our own script averages over energy, so counts and shares are approximate.", "A shell's centre is the mean energy of the middle 80% of its filled states, over all its element's atoms, and its marks are the means around their 10% and 90% points. Its count includes its share of the bonds, so a formally empty shell has one too.", "Energies are from the Fermi level, and states are counted down to −12 eV, or −17 for In 5s and In 5p. A shell may have gaps between its marks, so its centre is a mean and needn't be a level. Weight in a distant band can pull a mark far out, and the centre too.", "Densities of states are of both spins, and are converged to about 5%, except beside narrow peaks and in dips. Those at the Fermi level are averaged over about 0.1 eV, so beside a steep edge they take in its tail.", "The rest of the states lies in shells that aren't named, such as most elements' outer s, or in no orbital, as between the atoms. Most metals' empty p shells aren't projected on, so their neighbours' counts and shares take in part of that weight.", "The empty d shell of Ca is projected on for the shares, and not for the counts.", "The d shell of Ca is wide enough to take in part of the neighbours' states, so its weight at the Fermi level can be too high.", "These states are calculated without spin–orbit coupling, which would split Au 5d and In 5p."], "values": {"filled_shells": {"Au 5d": {"electrons_per_atom": 9.8, "centre_eV": -4.89, "lower_mark_eV": -5.4, "upper_mark_eV": -4.3}, "In 5s": {"electrons_per_atom": 1.4, "centre_eV": -5.28, "lower_mark_eV": -7.5, "upper_mark_eV": -1.9}, "In 5p": {"electrons_per_atom": 2.6, "centre_eV": -2.14, "lower_mark_eV": -5.7, "upper_mark_eV": -0.4}}, "states_at_the_fermi_level_per_eV_per_atom": 0.42, "mean_states_per_eV_per_atom_in_ranges_from_the_fermi_level": {"−1.5 to 0 eV": 0.47, "−0.3 to 0 eV": 0.43, "0 to 0.3 eV": 0.48, "0 to 1.5 eV": 0.47}, "shares_at_the_fermi_level_percent": {"In 5p": 45, "Ca 3d": 31, "In 5s": 5, "Au 5d": 3, "the rest": 16}, "states_at_the_fermi_level_per_eV_per_atom_of_its_element": {"Ca 3d": 0.34, "Au 5d": 0.043, "In 5s": 0.056, "In 5p": 0.5}}, "structure": {"cell": {"a": 7.763, "c": 3.889}, "sites": [["Ca", "3f", 0.4092, 0, 0], ["Au", "2d", "1/3", "2/3", 0.5], ["In", "3g", 0.7669, 0, 0.5]], "relaxed_in": "r²SCAN", "starting_structure": "a calculated one from the Alexandria database"}, "ground_state": {"method": "r²SCAN", "program": "our DFT code", "energy_above_hull_meV_per_atom": 47, "magnetic_order": "none"}, "notes_on_the_results": {"notes": ["Within 1.5 eV of the Fermi level the density of states, per eV and atom and averaged over about 0.1 eV, is highest (0.67) at −0.70 eV. Within 1.5 eV of the Fermi level it is lowest (0.29) at the lower end of that range."]}, "run_times": {"this_property": ["Our DFT code, r²SCAN single point with density of states, 2 runs (8 atoms, 324 k-points, 1,700-point k-mesh for the density of states): 68 to 88 s each on 4 vCPUs (AMD EPYC).", "Of these, the runs added for the analysis of the shells (methods run: r²SCAN) used 5.9 vCPU-minutes.", "Of these, the runs added for the analysis of the Fermi level (methods run: r²SCAN) used 4.5 vCPU-minutes.", "A calculation may also rest on runs that weren't added for it."]}}